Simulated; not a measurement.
{"formula": "Y4Ag3Al", "space_group": "P4/mmm", "property": "plasma frequency and Fermi velocity", "method": {"name": "r²SCAN", "program": "The DFT code and BoltzTraP2 26.3.1", "known_error": "In our tests on 28 metals, its plasma frequencies missed the measured ones by 13% in the median and were mostly too high, most of all in the magnets Fe and FeSn, at 1.7 and 2.6 times the measured."}, "notes": ["BoltzTraP2 interpolated the bands from 275 irreducible k-points. The sums over the Fermi surface are at 300 K, without spin–orbit coupling. The plasma frequency is Drude's, unscreened. All electrons are taken to have one mean free path λ, which isn't calculated. Correlations that make electrons heavier are left out."], "structure": {"cell": {"a": 3.608, "c": 14.619}, "sites": [["Y", "2g", 0, 0, 0.125], ["Y", "2g", 0, 0, 0.3747], ["Ag", "1c", 0.5, 0.5, 0], ["Ag", "2h", 0.5, 0.5, 0.2511], ["Al", "1d", 0.5, 0.5, 0.5]], "relaxed_in": "r²SCAN", "starting_structure": "a calculated one from the Alexandria database"}, "values": {"plasma_frequency_eV": 3.65, "rms_fermi_velocity_1e5_m_per_s": 4.34, "resistivity_times_mean_free_path_1e-16_ohm_m2": 17.0, "lowest_plasma_frequency_eV": 3.18, "highest_plasma_frequency_eV": 3.86, "resistivity_times_mean_free_path_along_best_axis_1e-16_ohm_m2": 15.8, "resistivity_times_mean_free_path_along_worst_axis_1e-16_ohm_m2": 20.0}, "ground_state": {"method": "r²SCAN", "program": "dft", "energy_above_hull_meV_per_atom": 6, "magnetic_order": "none"}, "notes_on_the_results": {"notes": ["The plasma frequency is 3.86 eV in the ab plane and 3.18 along c, with a root mean square of 3.65. On their own k-mesh, these sums have 0.64 states per eV and atom at the Fermi level.", "The resistivity times λ is 15.8 × 10⁻¹⁶ Ω m² in the ab plane and 20.0 along c, with a harmonic mean of 17.0."]}, "run_times": {"this_property": ["r²SCAN single point with band energies, 2 runs (8 atoms, 256 k-points): 13 s (bands at 56 k-points) and 16 s (bands at 112 k-points) on 4 vCPUs (AMD EPYC).", "r²SCAN single point with band energies, 3 runs (8 atoms, 256 k-points): from 10 s to 11 s (both of those: bands at 320 k-points) on 16 vCPUs (AMD EPYC), summing to 32 s.", "BoltzTraP2, band interpolation and Boltzmann transport, 3 runs (8 atoms, 7 bands): from 3 s (56 irreducible k-points) to 5 s (275 irreducible k-points) on 4 vCPUs (AMD EPYC), summing to 13 s.", "Together these used 11 vCPU-minutes."]}}